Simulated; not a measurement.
{"formula": "Yb4Mg3H14", "space_group": "P-62m", "property": "piezoelectric response", "method": {"name": "r²SCAN, from the Berry phases and stresses of strained cells, the Born charges and the vibrations at Γ, at 0 K", "program": "dft", "known_error": "In our tests of r²SCAN on three crystals like wurtzite, d₃₃ was 2 to 20% from the measured one, and a soft crystal's coefficients, or those whose electrons' and atoms' parts largely cancel, can be much further off."}, "notes": ["The values leave out spin–orbit coupling.", "The remaining notes are on the crystal's structure and ground state.", "r²SCAN binds trivalent Yb too weakly, by about 0.6 eV for each Yb atom beyond its usual error, and divalent YbCl₂ by 0.4, in our tests against measurement.", "r²SCAN puts ytterbium's filled 4f states too high, so the real gap may be much wider than r²SCAN's.", "With spin–orbit coupling a gap in r²SCAN is usually too narrow, so it needn't be nearer the real one than the gap without."], "structure": {"cell": {"a": 6.115, "c": 6.712}, "sites": [["Yb", "2c", "1/3", "2/3", 0], ["Yb", "2e", 0, 0, 0.2339], ["Mg", "3g", 0.4383, 0, 0.5], ["H", "2d", "1/3", "2/3", 0.5], ["H", "3f", 0.7367, 0, 0], ["H", "3g", 0.7739, 0, 0.5], ["H", "6i", 0.382, 0, 0.2163]], "relaxed_in": "r²SCAN", "starting_structure": "a calculated one from the Materials Project"}, "values": {"largest_longitudinal_e_C_per_m2": null, "largest_longitudinal_d_pC_per_N": null, "largest_shear_d_pC_per_N": null, "size_of_hydrostatic_d_pC_per_N": null, "largest_longitudinal_g_mV_m_per_N": null, "largest_thickness_coupling_k2_percent": null, "largest_shear_thickness_coupling_k2_percent": null, "largest_clamped_film_e31f_C_per_m2": null, "largest_harvesting_figure_GPa": null, "e_C_per_m2": null, "d_pC_per_N": null}, "ground_state": {"method": "r²SCAN", "program": "dft", "energy_above_hull_meV_per_atom": 14, "magnetic_order": "none"}, "notes_on_the_results": {"notes": ["No reliable coefficients were found. A vibration at Γ is imaginary, at 119i cm⁻¹, so in r²SCAN the crystal would distort, unless zero-point motion or heat holds it. The response to a strain is given only at a minimum. That vibration's kinetic energy is 66% H and 34% Yb. Moving the atoms along the vibration at 119i cm⁻¹ would lower the space group to P321."]}, "run_times": {"this_property": ["r²SCAN DFPT Γ-point phonons, permittivity and Born charges with their ground state (21 atoms, 6×6×6 k-mesh, 6×6×6 k-mesh for the field's response in a reduced basis): 17 min on 16 vCPUs (AMD EPYC)."]}}